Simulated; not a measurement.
{"material": "KPb2", "space_group": "P6_3/mmc (194)", "method": "Plane-wave PAW DFT in our DFT code, on a perfect, fully ordered crystal, which may really be disordered, or stable only at another pressure or temperature. The main method, r²SCAN, relaxed it at 0 K within its space group, and searched its primitive cell for a lower electronic or magnetic state. Its Fermi surface is in r²SCAN, PBEsol, LAK (the meta-GGA of Lebeda, Aschebrock and Kümmel), HSE06 and r²SCAN with spin–orbit coupling, all from that structure and any moments, with no further search. Spin–orbit coupling is left out unless it's named. The interpolated bands were cut into sheets at a row of energies, for a thermal mean at 295 K, and Chambers's formula was summed over the electrons' semiclassical orbits on them, without magnetic breakdown. Except in any section on phonons, the scattering isn't calculated. Every state is assumed to have either the same mean free path λ or the same relaxation time, whose size then cancels from the weak-field Hall coefficient.", "definitions": "The Hall tensor R is that of E = (R B) × J, and is negative for electrons. Its mean is a third of its trace. The Hall density is 1/|eR|, from that mean, and counts the carriers only for a single round pocket. ρλ is the resistivity times an equal path, and its mean is that of the mean conductivity. The Hall mobility is the size of the mean R over the mean resistivity, so in an anisotropic metal it mixes directions. It's left out where the anisotropy is extreme, or puts it above the mobility for every choice of axes. The ballistic conductance is per area of the named plane. x lies along a, y in the plane of a and b, and z at right angles to both.", "tests": "Our tests, as shares of a Hall tensor's largest component (or of 0.5e-10 m³/C, if that is more), for assumed scattering: in the main method, finer meshes and sheets moved about 4,000 metals' tensors at 0 K by a median 0.3%, about one in 100 by over 10%, and the worst by 56%. Our own sum over the triangles stands in for the orbits where the usual sheets failed, where ρλ differs over tenfold between directions, or where the tensors at 0 and 295 K lie very far apart. In PBEsol, VASP with BoltzTraP2 repeated 131 cells of up to 8 atoms within a median 2.5% for equal paths and 5% for equal times, though a tenth were over about 20% off, and the worst 73%. The finer settings moved the mean transverse magnetoresistance at 100 T nm by a median 0.3% of itself and up to 20%, where it's over 0.001%. HSE06's k-mesh is twice as coarse as the others', and neither it nor the phonons' meshes were tested.", "lab_check": "Our Hall coefficients missed their lab check, which was fixed beforehand for equal paths. In 15 nonmagnetic compounds at room temperature, two of them silicides and none an aluminide, the main method's differed from the measured ones by a median 59%, with one sign wrong, and 5 of 14 elements' signs were wrong too. For equal times the compounds' differed by 57%, with no sign wrong. With the phonons' own scattering they differed by 39%, with no sign wrong, in the 14 that gave a value. Most of the measurements are of films or were read off figures, and three doubtful ones were left out. Other studies of three of our worst misses, which we looked for only afterwards, differ from those used by up to tenfold and lie nearer to ours, so these figures may overstate our errors up to twofold.", "series": ["Crystals in P6_3/mmc with 4 K and 2+6 X in the primitive cell: Hall coefficients"], "doubts": ["Some of these results are doubtful; see the notes after them."], "with_the_phonons'_scattering": "Its phonons weren't calculated, so its stability is unchecked too.", "Hall_coefficient_at_295_K_for_assumed_scattering_1e-10_m3_C": {"r²SCAN": {"equal_mean_free_paths": {"field along a": -2.3, "field along c": 0.8, "mean": -1.26}, "equal_relaxation_times": {"field along a": -3.65, "field along c": 0.696, "mean": -2.2}}, "PBEsol": {"equal_mean_free_paths": {"field along a": -2.79, "field along c": 1.83, "mean": -1.25}, "equal_relaxation_times": {"field along a": -3.74, "field along c": 0.976, "mean": -2.17}}, "LAK": {"equal_mean_free_paths": {"field along a": -2.12, "field along c": 0.657, "mean": -1.19}, "equal_relaxation_times": {"field along a": -3.56, "field along c": 0.729, "mean": -2.13}}, "HSE06": {"equal_mean_free_paths": {"field along a": -2.85, "field along c": 1.2, "mean": -1.5}, "equal_relaxation_times": {"field along a": -3.82, "field along c": 1.02, "mean": -2.21}}, "r²SCAN with spin–orbit coupling": {"equal_mean_free_paths": {"field along a": -1.16, "field along c": -1.26, "mean": -1.2}, "equal_relaxation_times": {"field along a": -0.909, "field along c": -1.61, "mean": -1.14}}}, "its_mean_for_equal_paths": {"sign": "All 5 methods with a value have it negative, though they share that assumption.", "range_across_methods_1e-10_m3_C": 0.31, "as_percent_of_their_mean_size": 24.0}, "from_that_mean": {"r²SCAN": {"sign": "as of electrons", "Hall_density_1e22_per_cm3": 4.93, "Hall_density_per_atom": 1.74, "Hall_mobility_for_each_nm_of_path_cm2_V_s": 0.575}, "PBEsol": {"sign": "as of electrons", "Hall_density_1e22_per_cm3": 5.0, "Hall_density_per_atom": 1.76, "Hall_mobility_for_each_nm_of_path_cm2_V_s": 0.558}, "LAK": {"sign": "as of electrons", "Hall_density_1e22_per_cm3": 5.24, "Hall_density_per_atom": 1.84, "Hall_mobility_for_each_nm_of_path_cm2_V_s": 0.542}, "HSE06": {"sign": "as of electrons", "Hall_density_1e22_per_cm3": 4.16, "Hall_density_per_atom": 1.46, "Hall_mobility_for_each_nm_of_path_cm2_V_s": 0.675}, "r²SCAN with spin–orbit coupling": {"sign": "as of electrons", "Hall_density_1e22_per_cm3": 5.21, "Hall_density_per_atom": 1.84, "Hall_mobility_for_each_nm_of_path_cm2_V_s": 0.438}}, "by_band_in_r²SCAN_for_equal_paths": {"about": "The bands near the Fermi level, upwards in energy, but for those with next to no part. Two that a screw axis sticks together on a face of the zone count as one.", "bands": [{"percent_of_the_conductivity": 0.0, "part_of_the_mean_Hall_coefficient_1e-10_m3_C": 0.009}, {"percent_of_the_conductivity": 55.3, "part_of_the_mean_Hall_coefficient_1e-10_m3_C": 5.37}, {"percent_of_the_conductivity": 44.7, "part_of_the_mean_Hall_coefficient_1e-10_m3_C": -6.64}]}, "magnetoresistance": {"about": "The rise of the resistivity in a field, in % and to no finer than 0.001, for equal paths. It depends only on the field times the path. A mean is over fields and currents along x, y and z. These values have no lab check.", "transverse_mean": {"r²SCAN": {"100 T nm": 2.4, "1000 T nm": 58.0}, "PBEsol": {"100 T nm": 2.5, "1000 T nm": 58.0}, "LAK": {"100 T nm": 2.4, "1000 T nm": 58.0}, "HSE06": {"100 T nm": 2.4, "1000 T nm": 58.0}, "r²SCAN with spin–orbit coupling": {"100 T nm": 2.6, "1000 T nm": 61.0}}, "longitudinal_mean": {"r²SCAN": {"100 T nm": 0.72, "1000 T nm": 14.0}, "PBEsol": {"100 T nm": 0.76, "1000 T nm": 15.0}, "LAK": {"100 T nm": 0.72, "1000 T nm": 14.0}, "HSE06": {"100 T nm": 0.73, "1000 T nm": 15.0}, "r²SCAN with spin–orbit coupling": {"100 T nm": 0.7, "1000 T nm": 15.0}}, "in_r²SCAN_at_100_T_nm": {"field along x": {"current along x": 0.8, "current along y": 1.8, "current along z": 1.7}, "field along y": {"current along x": 1.8, "current along y": 0.8, "current along z": 1.7}, "field along z": {"current along x": 3.6, "current along y": 3.6, "current along z": 0.56}}}, "Fermi_surface": {"r²SCAN": {"rho_lambda_1e-16_ohm_m2": {"along a": 21.7, "along c": 22.7, "mean": 22.0}, "mean_speed_1e5_m_s": 8.37, "ballistic_conductance_1e15_S_m2": {"(0001)": 0.304, "(10-10)": 0.322, "(11-20)": 0.341, "(10-11)": 0.342}}, "PBEsol": {"rho_lambda_1e-16_ohm_m2": {"along a": 22.3, "along c": 22.6, "mean": 22.4}, "mean_speed_1e5_m_s": 7.9, "ballistic_conductance_1e15_S_m2": {"(0001)": 0.302, "(10-10)": 0.314, "(11-20)": 0.334, "(10-11)": 0.336}}, "LAK": {"rho_lambda_1e-16_ohm_m2": {"along a": 21.6, "along c": 22.9, "mean": 22.0}, "mean_speed_1e5_m_s": 8.41, "ballistic_conductance_1e15_S_m2": {"(0001)": 0.303, "(10-10)": 0.322, "(11-20)": 0.342, "(10-11)": 0.343}}, "HSE06": {"rho_lambda_1e-16_ohm_m2": {"along a": 22.0, "along c": 22.7, "mean": 22.2}, "mean_speed_1e5_m_s": 9.14, "ballistic_conductance_1e15_S_m2": {"(0001)": 0.302, "(10-10)": 0.317, "(11-20)": 0.337, "(10-11)": 0.338}}, "r²SCAN with spin–orbit coupling": {"rho_lambda_1e-16_ohm_m2": {"along a": 28.2, "along c": 25.8, "mean": 27.4}, "mean_speed_1e5_m_s": 5.54, "ballistic_conductance_1e15_S_m2": {"(0001)": 0.267, "(10-10)": 0.255, "(11-20)": 0.262, "(10-11)": 0.277}}}, "at_0_K": {"Hall_coefficient_1e-10_m3_C": {"r²SCAN": {"equal_mean_free_paths": {"field along a": -2.68, "field along c": 1.36, "mean": -1.33}, "equal_relaxation_times": {"field along a": -3.68, "field along c": 0.937, "mean": -2.14}}}, "largest_change_of_a_component_with_finer_meshes_and_sheets_in_r²SCAN": {"equal_mean_free_paths": {"1e-10_m3_C": 0.038, "percent_of_the_largest_component": 1.4}, "equal_relaxation_times": {"1e-10_m3_C": 0.009, "percent_of_the_largest_component": 0.2}}}, "copper_calculated_likewise": {"Hall_coefficient_at_295_K_1e-10_m3_C": {"with_the_phonons'_scattering": {"r²SCAN": -0.399, "PBEsol": -0.389, "RPBE": -0.477}, "equal_mean_free_paths": {"r²SCAN": -0.357, "PBEsol": -0.358, "LAK": -0.35, "HSE06": -0.375}, "equal_relaxation_times": {"r²SCAN": -0.452, "PBEsol": -0.453, "LAK": -0.444, "HSE06": -0.472}}, "transverse_magnetoresistance_at_100_T_nm_percent": {"r²SCAN": 0.027, "PBEsol": 0.027, "LAK": 0.027, "HSE06": 0.028}}, "structure_in_r²SCAN": {"conventional_cell": {"lengths_A": [6.7073, 6.7073, 10.8525], "angles_deg": [90.0, 90.0, 120.0]}, "primitive_vectors_A": [[6.7073, 0.0, 0.0], [-3.3536, 5.8087, 0.0], [0.0, 0.0, 10.8525]], "fractional_sites": [["K", 0.3333, 0.6667, 0.0647], ["K", 0.6667, 0.3333, 0.5647], ["K", 0.6667, 0.3333, 0.9353], ["K", 0.3333, 0.6667, 0.4353], ["Pb", 0.0, 0.0, 0.0], ["Pb", 0.0, 0.0, 0.5], ["Pb", 0.8332, 0.6665, 0.25], ["Pb", 0.3335, 0.1668, 0.25], ["Pb", 0.8332, 0.1668, 0.25], ["Pb", 0.1668, 0.3335, 0.75], ["Pb", 0.6665, 0.8332, 0.75], ["Pb", 0.1668, 0.8332, 0.75]]}, "notes_on_the_results": {"doubts": ["In HSE06 the program warned of a possible lower state, with a gap or unpaired spins, though true metals can get that warning too. None was searched for.", "In r²SCAN its bands' parts of the mean Hall coefficient for equal paths nearly cancel, so unequal scattering could change even its sign."]}, "run_times": ["r²SCAN relaxation of the crystal, with a search for lower electronic states, in our DFT code (12 atoms): 63 s on 32 vCPUs (AMD EPYC).", "r²SCAN Fermi sheets at 295 K, with their orbits in a magnetic field, in our DFT code (12 atoms): 685 s on 16 vCPUs (Intel Xeon).", "r²SCAN Fermi sheets at 0 K, with their orbits in a magnetic field, in our DFT code, 2 runs (12 atoms): 29 to 68 s each on 16 vCPUs (Intel Xeon).", "PBEsol Fermi sheets at 295 K, with their orbits in a magnetic field, in our DFT code (12 atoms): 273 s on 16 vCPUs (AMD EPYC).", "LAK Fermi sheets at 295 K, with their orbits in a magnetic field, in our DFT code (12 atoms): 179 s on 16 vCPUs (Intel Xeon).", "HSE06 Fermi sheets at 295 K, with their orbits in a magnetic field, in our DFT code (12 atoms): 147 s on 16 vCPUs (AMD EPYC).", "r²SCAN with spin–orbit coupling Fermi sheets at 295 K, with their orbits in a magnetic field, in our DFT code (12 atoms): 223 s on 16 vCPUs (Intel Xeon)."]}